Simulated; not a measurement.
{"step": "Al(CH3)3* → Al(CH3)2* + CH3*", "covered_by": "Cl*, 10 in the cell, or 8.6 a nm²", "face": "Al₃Sc(111)", "about": "Part of a network of reactions for the thermal atomic layer deposition of Al3Sc on itself. The slab was cut from the crystal at rev-vdW-DF2's lattice (a = 4.094 Å), and is 7.3 Å thick, with its lowest 50% of atoms held and Al and Sc outermost. In rev-vdW-DF2 it had the lowest surface energy of 9 endings of 5 low-index faces that aren't polar, each in its smallest cell, at chemical potentials midway between those of the film's equilibria with its two neighbouring solids. In rev-vdW-DF2's tests of this slab with Cl, CO and an adatom, a finer k-mesh than the energies' moved an energy of adsorption by up to 0.03 eV (2.3%), a wider cell (where the site was the same) by 0.04 eV (2.8%), and more held layers by 0.11 eV (7.6%), where the percentages are of those energies' mean size.", "method": "Plane-wave PAW DFT in our DFT code. rev-vdW-DF2 made the structures and vibrations, from starts that learned potentials proposed, and r²SCAN+rVV10, optB88-vdW and RPBE are single points on those structures. optB88-vdW is close kin to rev-vdW-DF2, so their agreement shows little. RPBE has no dispersion, so it binds large fragments too weakly, to the slab and to each other. A star marks what is adsorbed. Energies are electronic, with no zero-point energy unless they say so. PET-MAD ran with D3 dispersion. The slab is Al48Sc16, with its lowest 32 atoms held, in a cell of 1.16 nm² by 27.5 Å, with a dipole correction. Its k-mesh is 2×2 shifted for structures and 3×3 shifted for energies, which are extrapolated from a Gaussian smearing of 0.2 eV. Each energy had a search for lower electronic states. rev-vdW-DF2's also tested for a magnet, and the other methods have spin only where it found one. In a bond or a structure the slab's atoms are marked (s) and the layer's (l), and z is from the slab's highest atom under the layer alone. Atoms count as bonded within 1.22 times the sum of their covalent radii plus 0.1 Å, and hollows of different stacking aren't told apart. Wavenumbers are with the slab held still, so by the reduced mass the stretch of a bond to one of its atoms is too low, by up to about half where that atom is much the lighter. The layer is held still too, so the stretch of a heavy atom's bond to one of its light atoms can be several times too low. The layer's copies are spectators, and whatever the equation names is added to them. Every structure has that same count, which stay whole on the slab but are arranged anew, and its energy is taken against the layer alone, as its own search arranged it, which needn't be the lowest way. What is added can squeeze the spectators into the rest of a small cell, which can cost more than on a wide face at this coverage. Only a metal atom that is added, bare or in a complex, may bond to spectators, and not if one of its ligands is their like. Any other bond to one counts as another species, and so as another step. Whether such a layer would form, or last at a process's temperature, isn't tested here. Each reactant and product is at its lowest found, in a cell of its own with the whole layer. But Al(CH3)3* was sought by landing the free molecule, so a lower form may lie behind a barrier. A path may pass through such a form, and the values still count from the given one.", "the_layer_alone_in_rev-vdW-DF2": {"copies_by_their_bonds": {"Cl to 1 Al and 1 Sc": 10}}, "search": "The learned potential PET-MAD began 18 scans and 40 guesses with the bonds half made, tried tops in 64 further arrangements of the spectators, and refined the lowest. DFT tried 3 of its lowest paths, and a lower one may exist. Moves between sites, of the spectators too, are taken to be faster than the step.", "known_errors": ["Against 15 barriers of small molecules on Ru, Rh, Ir and NiAl, derived from measurements (three are those of functionals that match molecular beams, one of them RPBE), the mean absolute error was 0.41 eV (46% of the mean size) in rev-vdW-DF2, 0.50 (55%) in r²SCAN+rVV10, 0.35 (39%) in optB88-vdW and 0.16 (18%) in RPBE. On average rev-vdW-DF2 put the 7 from the gas 0.56 eV (77%) too low, the 5 splittings on the surface 0.29 eV (31%) too low and the 3 recombinations 0.28 eV (22%) too high. In rev-vdW-DF2, 29 differences between them of over 0.2 eV (0.87 on average) were 58% off, and 86% had the right sign. So rev-vdW-DF2 missed our pass mark (0.2 eV and 25%, with differences under 50% off and 85% right in sign). RPBE met it. Trends between faces are barely tested. No measured case had a halogen, a precursor or a large ligand, or was on Mo or a silicide.", "In all 26 whole reactions that were checked against tabulated enthalpies (of metal halides, carbonyls and RuO₄), all four methods put the way from the gaseous precursor to the film too far uphill, by a mean 1.6 to 1.9 eV a molecule (47% to 57% of the mean size). Their spread doesn't show this error, and how it's shared among the steps is unknown.", "That check is of clean faces. Among spectators only two values were checked, water's binding among O on Ru and CO's barrier to burning among O on Rh (with 0.44 of a layer, against the measured 0.5), and the mean absolute error was 0.18 eV (20% of the mean size) in rev-vdW-DF2, 0.33 (37%) in r²SCAN+rVV10, 0.18 (21%) in optB88-vdW and 0.27 (30%) in RPBE. These are too few for a pass.", "A lower arrangement may exist. A fragment that is no step's reactant has seldom had such a start.", "Of 161 random states and tops on covered faces, a search twice as long from another seed found one lower by over 0.1 eV for 29 (18%), by 1.12 eV at most, and only a higher one for 25. It found one for 1 of the 2 that had none.", "In 14 random cases with no spin in the narrower cells, VASP's r²SCAN+rVV10 gave the saddles' heights over their two ends within 0.008 eV of this program's on average (1.0% of their mean size), and 0.04 eV at worst."], "outcome": "The top is a saddle that was converged on DFT's forces, with a negative curvature along its mode. DFT relaxations from its two sides gave the structures before and after it. Those could stop at 0.05 eV/Å, so either may be a shelf and no true minimum.", "top_above_the_reactants_eV": {"covered": {"rev-vdW-DF2": 1.1, "r²SCAN+rVV10": 1.09, "optB88-vdW": 1.18, "RPBE": 1.69, "range": "0.60 eV, 47% of their mean size (0.09 eV without RPBE)"}, "clean": {"rev-vdW-DF2": 0.21, "r²SCAN+rVV10": 0.16, "optB88-vdW": 0.25, "RPBE": 0.3}}, "top_above_the_free_molecule_eV": {"covered": {"rev-vdW-DF2": 0.56, "r²SCAN+rVV10": 0.49, "optB88-vdW": 0.5, "RPBE": 2.16, "range": "1.67 eV, 180% of their mean size (0.07 eV without RPBE)", "signs": "agree"}, "clean": {"rev-vdW-DF2": -0.86, "r²SCAN+rVV10": -0.99, "optB88-vdW": -0.86, "RPBE": 0.1}}, "top_above_the_products_eV": {"covered": {"rev-vdW-DF2": 1.58, "r²SCAN+rVV10": 1.65, "optB88-vdW": 1.64, "RPBE": 1.96, "range": "0.38 eV, 22% of their mean size (0.07 eV without RPBE)"}, "clean": {"rev-vdW-DF2": 0.57, "r²SCAN+rVV10": 0.58, "optB88-vdW": 0.56, "RPBE": 0.58}}, "reaction_energy_eV": {"covered": {"rev-vdW-DF2": -0.48, "r²SCAN+rVV10": -0.56, "optB88-vdW": -0.46, "RPBE": -0.27, "range": "0.29 eV, 66% of their mean size (0.10 eV without RPBE)", "signs": "agree"}, "clean": {"rev-vdW-DF2": -0.35, "r²SCAN+rVV10": -0.42, "optB88-vdW": -0.3, "RPBE": -0.28}}, "rise_of_the_top_from_the_clean_face_eV": {"rev-vdW-DF2": 1.42, "r²SCAN+rVV10": 1.48, "optB88-vdW": 1.36, "RPBE": 2.06, "range": "0.70 eV, 44% of their mean size (0.12 eV without RPBE)", "signs": "agree"}, "rates": {"about": "By transition-state theory, at kT/h over the highest in free energy of the top and the two sides, with no tunnelling, diffusion or count of equivalent paths. Where two fragments meet, a constant is per site, and is to be multiplied by both coverages. The adsorbate's atoms vibrate harmonically on a rigid slab, with imaginary modes and those under 50 cm⁻¹ raised to that, which understates the entropy of what is loosely bound. They leave out the layer's own vibrations and the entropy of its arrangements.", "°C": [200, 300, 400], "forward": {"rev-vdW-DF2_zero_point_change_to_the_top_eV": 0.04, "rev-vdW-DF2_prefactor_over_the_top_at_300_°C_per_s": "5.9e+10", "log10_rate_constant_per_s": {"rev-vdW-DF2": [-1.3, 0.8, 2.2], "r²SCAN+rVV10": [-1.2, 0.8, 2.3], "optB88-vdW": [-2.2, 0.0, 1.6], "RPBE": [-7.6, -4.4, -2.2], "range": [6.4, 5.2, 4.5], "range_without_RPBE": [1.0, 0.8, 0.7]}}, "backward": {"rev-vdW-DF2_zero_point_change_to_the_top_eV": -0.01, "rev-vdW-DF2_prefactor_over_the_top_at_300_°C_per_s": "1.4e+12", "log10_rate_constant_per_s": {"rev-vdW-DF2": [-4.6, -1.6, 0.4], "r²SCAN+rVV10": [-5.3, -2.2, -0.1], "optB88-vdW": [-5.2, -2.2, 0.0], "RPBE": [-8.6, -5.0, -2.4], "range": [4.0, 3.4, 2.8], "range_without_RPBE": [0.7, 0.6, 0.5]}}, "from_the_gas": {"about": "Of an ideal gas that is trapped at every collision, and then either leaves or takes this step, on 15 sites a nm². It assumes a free way to where the path begins, which may be a ready hole in the layer, so the real chance may be orders of magnitude lower.", "collisions_per_site_and_s_at_10_Pa": [9500.0, 8600.0, 8000.0], "log10_chance_per_collision_if_the_way_in_is_free": {"rev-vdW-DF2": [-13.3, -12.1, -11.2], "r²SCAN+rVV10": [-12.6, -11.5, -10.7], "optB88-vdW": [-12.8, -11.6, -10.8], "RPBE": [-30.4, -26.2, -23.2], "range": [17.8, 14.7, 12.5], "range_without_RPBE": [0.7, 0.6, 0.5]}}}, "in_rev-vdW-DF2": {"apart": {"Al(CH3)3*": "it lies clear of the slab; Al to a spectator's Cl", "Al(CH3)2*": "it lies clear of the slab; Al to a spectator's Cl (×2)", "CH3*": "C to 1 Al and 1 Sc"}, "along_the_path": {"before": {"eV_against_the_top_on_the_structures_mesh": -1.11, "parting_Al1–C2_Å": 1.98, "bonded": "it lies clear of the slab; Al to a spectator's Cl"}, "top": {"eV_against_the_top_on_the_structures_mesh": 0.0, "parting_Al1–C2_Å": 2.36, "bonded": "Al to 2 Al; C to 1 Al"}, "after": {"eV_against_the_top_on_the_structures_mesh": -1.26, "parting_Al1–C2_Å": 5.67, "bonded": "C to 1 Al and 1 Sc; Al to a spectator's Cl (×2)"}}, "at_the_top": {"bonds_to_the_slab_Å": {"Al1–Al(s)": [3.03, 3.1], "C2–Al(s)": [2.12]}, "own_bonds_Å": {"Al1–C2": 2.36, "Al1–C6": 1.98, "Al1–C10": 1.99}, "bader_charge_e": -0.24, "bader_charges_e": {"Al1": 1.89, "C2": -0.84, "C6": -0.69, "C10": -0.67}, "work_function_eV": {"the_layer_alone": 5.17, "with_it": 4.87}, "wavenumbers_cm-1": "60i 67 90 115 133 172 193 203 226 250 293 296 371 523 563 579 614 640 675 685 741 1169 1183 1199 1363 1395 1399 1407 1415 1431 2819 2914 2928 2945 2978 2997 3034 3063 3085", "to_the_nearest_spectators_Å": ["H5–Cl(l) 2.57", "H8–Cl(l) 2.61", "H4–Cl(l) 2.75"], "structure_Å": "Al1 0.00 0.00 2.76; C2 0.28 -2.31 2.37; H3 0.82 -1.85 3.23; H4 -0.74 -2.57 2.68; H5 0.85 -3.25 2.34; C6 1.47 0.70 3.88; H7 1.26 1.77 4.07; H8 2.53 0.61 3.61; H9 1.32 0.18 4.84; C10 -1.53 -0.06 4.03; H11 -1.78 -1.10 4.29; H12 -2.46 0.45 3.75; H13 -1.14 0.43 4.94; Al(s) -0.62 0.59 -0.15; Al(s) 0.52 -1.84 0.32; Cl(l) 3.10 -4.39 1.81; Cl(l) 3.08 2.25 1.65; Cl(l) -2.62 -4.33 1.72"}}, "notes": ["Al(CH3)3* is bound differently on the clean face (Al to 2 Al and 1 Sc; C to 1 Sc; H to 1 Sc), so the two faces' values are of unlike states.", "Al(CH3)2* is bound differently on the clean face (Al to 2 Al and 1 Sc; C to 1 Sc), so the two faces' values are of unlike states.", "The two faces' tops are bound in unlike ways, so their difference includes a change of path.", "In RPBE the reactant lies above the free molecule at this structure, so barriers and rates from that state mean little there."], "run_times": ["a search for a fragment's layers with the learned potential PET-MAD (80 atoms): 886 s on 16 vCPUs (AMD EPYC).", "anneals by molecular dynamics, and relaxations with a learned potential, and not DFT (74 atoms): 28 s on one shared H100.", "relaxations with a learned potential, and not DFT (74 atoms): 1 s on one shared H100.", "rev-vdW-DF2 relaxation of a slab in our DFT code, 5 runs (74 atoms): 23 to 143 s each on 16 vCPUs (AMD EPYC).", "rev-vdW-DF2 single point on a slab in our DFT code, with a search for lower electronic states, 4 runs (74 to 87 atoms): 20 to 479 s each on 16 vCPUs (AMD EPYC, Intel Xeon).", "a search for a fragment's poses with the learned potential PET-MAD (77 atoms): 816 s on 16 vCPUs (AMD EPYC).", "a search for a step's saddles with the learned potential PET-MAD, 2 runs (77 to 87 atoms): 1,396 to 2,177 s each on 16 vCPUs (AMD EPYC, Intel Xeon).", "a search for a fragment's poses among spectators with the learned potential PET-MAD (87 atoms): 622 s on 16 vCPUs (Intel Xeon).", "rev-vdW-DF2 search for a saddle and its ends in our DFT code, with the learned potential PET-MAD choosing the steps (87 atoms): 1,055 s on 16 vCPUs (AMD EPYC).", "r²SCAN+rVV10 single point on a slab in our DFT code, with a search for lower electronic states, 2 runs (74 to 87 atoms): 126 to 242 s each on 16 vCPUs (Intel Xeon).", "optB88-vdW single point on a slab in our DFT code, with a search for lower electronic states, 2 runs (74 to 87 atoms): 42 to 144 s each on 16 vCPUs (AMD EPYC, Intel Xeon).", "RPBE single point on a slab in our DFT code, with a search for lower electronic states, 2 runs (74 to 87 atoms): 27 to 30 s each on 16 vCPUs (AMD EPYC, Intel Xeon).", "rev-vdW-DF2 force constants of an adsorbate by finite differences in our DFT code, 3 runs (87 atoms): 351 to 681 s each on 16 vCPUs (Intel Xeon)."]}